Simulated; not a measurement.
{"formula": "Zn2TeS", "space_group": "Cm", "property": "point defect", "of": {"defect": "Zn vacancy", "site": ["Zn", "2a", 0.2278, 0, 0.748]}, "method": {"name": "r²SCAN supercell at one k-point, searched from several starting structures in PBEsol, corrected for its size, and set against HSE06's band edges", "program": "VASP 6.6.1, with our DFT code for the band edges and the permittivity, and pydefect 0.10.1 for the correction", "known_error": "This sort of defect wasn't checked systematically, but donors' levels deeper than 0.1 eV were 0.4 eV from measured ones on average, and anion vacancies' 0.6 eV, and localised holes were up to 0.8 eV too deep; formation energies were 0.5 eV off for Schottky and Frenkel pairs, nearly all in halides, and a like calculation of neutral oxygen vacancies was 0.8 eV off."}, "notes": ["At a charge of 0 or above, the vacancy's holes can bond the anions around it in many ways. So further starting structures brought those anions together, or moved one towards the empty site. The most promising new structures, if any, were also relaxed in r²SCAN, and count where it finds them clearly lower. A still lower one isn't ruled out.", "Only the nearest neighbours are listed, so longer bonds may be left out.", "The remaining notes are on the crystal's structure and ground state.", "The gap in r²SCAN is typically 20 to 30% too narrow, by our tests."], "caution": "Some of these results are doubtful; see the notes after them.", "values": {"host_band_gap_eV": 2.1, "stable_charges": null, "transition_levels": [{"charges": "0/-1", "above_valence_band_eV": null, "below_conduction_band_eV": null}, {"charges": "-1/-2", "above_valence_band_eV": 0.7, "below_conduction_band_eV": 1.41}], "formation_energy_with_fermi_level_at_valence_band_top_eV": {"+2": 1.88, "0": null, "-1": 2.13, "-2": 2.82}, "formation_energy_with_fermi_level_in_mid_gap_eV": 0.72, "growth_for_these_energies": {"favours_the_defect": "most", "chemical_potentials_from_elements_at_0_K_eV": {"Zn": -1.14}, "in_equilibrium_with": ["the phases into which the crystal would decompose, in its place", "elemental Te", "solid ZnTe from the Materials Project"]}, "opposite_growth": {"chemical_potentials_from_elements_at_0_K_eV": {"Zn": 0.0}, "in_equilibrium_with": ["the phases into which the crystal would decompose, in its place", "elemental Zn"], "adds_to_formation_energy_eV": 1.14}, "unpaired_electrons": {"-1": 1, "-2": 0}}, "structure": {"cell": {"a": 13.464, "b": 4.078, "c": 7.037, "beta": 100.39}, "sites": [["Zn", "2a", 0, 0, 0], ["Zn", "2a", 0.2278, 0, 0.748], ["Zn", "2a", 0.4718, 0, 0.4433], ["Zn", "2a", 0.7437, 0, 0.2031], ["Te", "2a", 0.4256, 0, 0.7915], ["Te", "2a", 0.6692, 0, 0.5256], ["S", "2a", 0.1784, 0, 0.0482], ["S", "2a", 0.921, 0, 0.275]], "relaxed_in": "r²SCAN", "starting_structure": "a calculated one from the Alexandria database"}, "ground_state": {"method": "r²SCAN", "program": "our DFT code", "energy_above_hull_meV_per_atom": 50, "magnetic_order": "none"}, "notes_on_the_results": {"notes": ["Charges from +4 to −2 were calculated, in a supercell of 48 atoms whose images lie 10.7 Å apart. There, at one mean-value k-point, away from Γ, VASP relaxed 32 defect structures with PBEsol, and then, with r²SCAN, the best at each charge that the defect held. A relaxation stops, often at its first step in the second functional, once it is predicted to gain under 4 meV more in the first or 8 meV in the second, and that gain is counted. One that runs out of steps may have up to 50 meV left. The size correction (after Kumagai and Oba) uses a static permittivity of 9.8 to 10.2 by axis. Of three sites it is on the one that is lowest at a charge of −2, by 0.01 and 0.02 eV in PBEsol. Its other charges were started only there, and on another site its levels may differ. Of the four sites that Zn has, only three were calculated.", "Aligned by the mean electrostatic potential, HSE06's valence-band top lies 0.29 eV below r²SCAN's, and its conduction-band bottom 0.19 eV above r²SCAN's, whose gap is 1.61 eV with the supercell's settings. These values leave out spin–orbit coupling, which narrows the ground state's gap by 0.10 eV. Unless it is said below, a deep level stays put while those edges move, so its depth changes by that edge's shift.", "The level (0/−1) isn't given: a further hole may well be held like the one before it, but this method can't show how deeply. At the level (−1/−2) the hole is localised on a pair of Te that were 3.89 Å apart, though it is at the point of spreading. Its energy is taken from the orbital that it empties, in the distorted cell with that orbital filled, since r²SCAN would spread it out, and moves with the valence-band top from r²SCAN to HSE06. In our tests holes that spread this far over their neighbours came out 0.2 to 0.3 eV too deep in a cell of the usual size.", "At a charge of −2, its nearest S (at first 2.33 Å away) moves by under 0.05 Å on average, and its 3 nearest Te (at first 2.61 Å away) move about 0.15 Å inwards. At a charge of +2, one Te atom nearby moves 1.8 Å towards the site, and then has 2 Te at 2.73 to 2.76 Å and 1 Zn at 2.82 Å. At a charge of −1 the defect has the localised hole. It is shared by two Te, which close from 3.89 to 3.73 Å and hold 37% and 20% of its orbital.", "These energies put the crystal 50 meV per atom above its competing phases of other formulas, so it is taken as level with them, which narrows the chemical potentials' range or fixes them.", "The following capture's numbers are only for information, and aren't settled, since the carrier is loosely trapped, and in GaN such a one's emission came out 0.8 eV too low. At a charge of −1 the defect can capture an electron from the conduction-band bottom, which frees 1.41 eV. The atoms then move, by 3.5 amu^½ Å in mass-weighted distance, and give 0.36 eV to phonons, so the emission peaks at 1.05 eV. Of that relaxation, 0.09 eV is the correction for the cell's size, mostly for the ions' polarisation beyond it. The motion and its forces are only those within the cell. By the forces that set off that motion, the phonons' mean energy is 21 meV, and so the Huang–Rhys factor is 17. That makes the band 0.21 eV wide at half its height in the cold, and 0.33 eV at 300 K. The two states' parabolas cross 0.76 eV up, which is the classical barrier to capture without light. Any error in HSE06's gap passes into these energies.", "These further numbers aren't settled. A state at a charge of 0 isn't counted, since this method can't put a further, loosely held hole on the same footing as the trapped first one. If it is counted, then by r²SCAN's own states, at +4, +3, +2, +1, 0, −1 and −2, without the trapped one, (+2/0) lies 0.07 eV above the valence-band top, (0/−2) lies 0.40 eV above the valence-band top and the metastable (0/−1) lies 0.41 eV above the valence-band top. A carrier in a wide orbital is counted from its band edge there, and moves with it from r²SCAN to HSE06. The energy of so spread a hole depends on the cell. At its one k-point, the perfect crystal's highest filled level lies 0.42 eV below the valence-band top.", "Whether a charge more positive than 0 is stable isn't known, since that turns on an energy that this method can't give.", "These numbers aren't settled, and are only for information. The charges that came out stable are +2, −1 and −2. With the Fermi level at the valence-band top, the formation energy came out at 2.04 eV at a charge of +1 and 2.08 eV or less at 0. A bound isn't a run's energy, but that of the next charge with a weakly bound carrier added. Counted from the valence-band top, the runs put the level (+2/−1) at 0.08 eV.", "With the Fermi level less than 0.69 eV below the conduction-band bottom its energy is below zero, so it would form until it had pushed the Fermi level back. No growth is in equilibrium with so unstable a crystal. Its own atoms' chemical potentials are on average 0.05 eV higher than those that are used, and one element's may be many times that, which would shift the formation energies, but not the levels."]}, "run_times": {"this_property": ["Our DFT code, r²SCAN single point (8 atoms, 60 k-points): 5 s on 4 vCPUs (Intel Xeon 6975P-C).", "Our DFT code, HSE06 single point with band energies (8 atoms, 64 k-points, bands at 1 k-point): 79 s on 16 vCPUs (AMD EPYC).", "Our DFT code, r²SCAN single point with band energies (8 atoms, 96 k-points, bands at 4 k-points): 18 s on 4 vCPUs (Intel Xeon Platinum 8488C).", "Our DFT code, r²SCAN DFPT Γ-point phonons, permittivity and Born charges with their ground state (8 atoms, 80 k-points, 640-point k-mesh for the density and further k-points of its own for the field's response): 95 s on 16 vCPUs (AMD EPYC).", "pydefect, finite-size charge corrections, 33 runs: 2 to 3 s each on 4 vCPUs, summing to 74 s.", "Its runs, timed or not, include those on the perfect crystal, and any on an element, but not those behind its hull of competing phases."]}}